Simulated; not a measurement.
{"formula": "GeSb2Te4", "space_group": "R3m", "property": "point defect", "of": {"defect": "Pm on Sb's site", "site": ["Sb", "3a", 0, 0, 0.5739]}, "method": {"name": "r²SCAN+rVV10 supercell at one k-point, searched from several starting structures in PBEsol, corrected for its size, and set against HSE06's band edges, with the 4f electrons of Pm held in the core, as many as Pm³⁺ has", "program": "VASP 6.6.1, with our DFT code for the band edges and the permittivity, and pydefect 0.10.1 for the correction", "known_error": "This sort of defect wasn't checked systematically, but donors' levels deeper than 0.1 eV were 0.4 eV from measured ones on average, and anion vacancies' 0.6 eV; any level at which the 4f shell of Pm gains or loses an electron is missing, and so is any charge that needs one; formation energies were 0.5 eV off for Schottky and Frenkel pairs, nearly all in halides, and a like calculation of neutral oxygen vacancies was 0.8 eV off."}, "notes": ["Charges from +2 to −2 were calculated, in a supercell of 49 atoms whose images lie 11.2 Å apart. There, at one mean-value k-point, away from Γ, VASP relaxed 17 defect structures with PBEsol, and then, with r²SCAN+rVV10, the best at each charge that the defect held. A relaxation stops, often at its first step in the second functional, once it is predicted to gain under 4 meV more in the first or 8 meV in the second, and that gain is counted. One that runs out of steps may have up to 50 meV left. The size correction (after Kumagai and Oba) uses a static permittivity of 34 to 156 by axis, from our DFT code's perturbation theory with r²SCAN. That functional gives this crystal a direct gap of only 0.25 eV, so the permittivity is a rough one, from a coarse k-mesh that avoids the points of high symmetry. Of two sites it is on the one that is lowest at a charge of 0, by 0.07 eV in PBEsol. Its other charges were started only there, and on another site its levels may differ.", "The 4f electrons of Pm are held in the core, so any band edge, level or trapping that they would bring is left out.", "An electron that might trap itself beside it wasn't sought. Only the nearest neighbours are listed, so longer bonds may be left out.", "The remaining notes are on the crystal's structure and ground state.", "Without spin–orbit coupling, a narrow gap in r²SCAN+rVV10 of a compound of Sb, Te, Hg or Tl can be too wide as well as too narrow.", "With spin–orbit coupling a gap in r²SCAN+rVV10 is usually too narrow, so it needn't be nearer the real one than the gap without."], "caution": "The crystal's structure or ground state is in some doubt; see the notes after the results.", "values": {"host_band_gap_eV": 0.4, "stable_charges": [0], "transition_levels": [], "formation_energy_with_fermi_level_at_valence_band_top_eV": {"0": 0.95, "-2": 1.77}, "formation_energy_with_fermi_level_in_mid_gap_eV": 0.95, "growth_for_these_energies": {"favours_the_defect": "most", "chemical_potentials_from_elements_at_0_K_eV": {"Pm": -4.21, "Sb": -0.11}, "in_equilibrium_with": ["the phases into which the crystal would decompose, in its place", "elemental Ge", "solid GeSbTe₃ (structure by analogy)", "solid PmTe₃ (structure by analogy)"]}}, "structure": {"cell": {"a": 4.243, "c": 41.948}, "sites": [["Ge", "3a", 0, 0, 0], ["Sb", "3a", 0, 0, 0.1452], ["Sb", "3a", 0, 0, 0.5739], ["Te", "3a", 0, 0, 0.2821], ["Te", "3a", 0, 0, 0.4379], ["Te", "3a", 0, 0, 0.7], ["Te", "3a", 0, 0, 0.8603]], "relaxed_in": "r²SCAN+rVV10", "starting_structure": "a calculated one from the Materials Project"}, "ground_state": {"method": "r²SCAN+rVV10", "program": "our DFT code", "energy_above_hull_meV_per_atom": 15, "magnetic_order": "none"}, "notes_on_the_results": {"notes": ["Aligned by the mean electrostatic potential, HSE06's valence-band top lies 0.05 eV below r²SCAN+rVV10's, and its conduction-band bottom 0.07 eV above r²SCAN+rVV10's, whose gap is 0.28 eV with the supercell's settings. Spin–orbit coupling is left out, and may narrow that gap by up to a few tenths of an eV. Unless it is said below, a deep level stays put while those edges move, so its depth changes by that edge's shift.", "The defect is neutral at every Fermi level, with no level in the gap. No negative state was found to be stable in the gap (though the crossing (0/−2) lies only 0.01 eV inside the conduction band).", "At a charge of 0, it has 6 Te at 3.10 to 3.13 Å, where Sb had 6 Te at 3.00 to 3.14 Å.", "At a charge of −2 it or the atoms near it can rearrange, but the best such structure that was found misses being stable by 0.02 eV where it comes nearest: it has 6 Te at 3.07 to 3.29 Å and 1 Sb at 3.32 Å, where Sb had 6 Te at 3.00 to 3.14 Å, and lies 0.5 Å off the site.", "These energies put the crystal 15 meV per atom above its competing phases of other formulas, which is within the functional's error, so it is taken as level with them, which narrows the chemical potentials' range or fixes them.", "The remaining notes are on the crystal's structure and ground state.", "Another structure of this formula, one from Alexandria in space group R-3m, lies 7 meV per atom below the crystal."]}, "run_times": {"this_property": ["Our DFT code, r²SCAN single point, 2 runs (7 atoms): 5 s (49 k-points) and 8 s (196 k-points) on 4 vCPUs (AMD EPYC 9R45).", "Our DFT code, r²SCAN single point with band energies, 4 runs (7 atoms): from 6 s (121 k-points, bands at 3 k-points) to 14 s (121 k-points, bands at 88 k-points) on 4 vCPUs, summing to 39 s.", "Our DFT code, HSE06 single point with band energies, 2 runs (7 atoms, 100 k-points, bands at 3 k-points): 74 to 80 s each on 16 vCPUs (AMD EPYC).", "Our DFT code, r²SCAN DFPT permittivity and Born charges with their ground state (7 atoms, 49 k-points): 4.8 min on 4 vCPUs (Intel Xeon 6975P-C).", "Our DFT code, r²SCAN DFPT Γ-point phonons with their ground state (7 atoms, 49 k-points): 14 min on 4 vCPUs (AMD EPYC 9R45).", "pydefect, finite-size charge corrections, 14 runs: 2 to 3 s each on 4 vCPUs, summing to 29 s.", "Its runs, timed or not, include those on the perfect crystal, and any on an element, but not those behind its hull of competing phases."]}}